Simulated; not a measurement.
{"step": "Ir(cod)(Cp)* → Ir(cod)* + (Cp)*", "covered_by": "CO*, 14 in the cell, or 7.7 a nm²", "abbreviations": {"cod": "1,5-cyclooctadiene, C8H12", "Cp": "cyclopentadienyl, C5H5"}, "face": "Ir(211)", "about": "Part of a network of reactions for the thermal atomic layer deposition of Ir on itself. The slab was cut from the crystal at rev-vdW-DF2's lattice (a = 3.859 Å), and is 8.5 Å thick, with its lowest 50% of atoms held. It has (111) terraces three atoms wide, between (100) steps. In rev-vdW-DF2's tests of this slab with Cl, CO and an adatom, a finer k-mesh than the energies' moved an energy of adsorption by up to 0.008 eV (0.4%), a wider cell (where the site was the same) by 0.009 eV (0.5%), and more held layers by 0.02 eV (1.2%), where the percentages are of those energies' mean size.", "method": "Plane-wave PAW DFT in our DFT code. rev-vdW-DF2 made the structures and vibrations, from starts that learned potentials proposed, and r²SCAN+rVV10, optB88-vdW and RPBE are single points on those structures. optB88-vdW is close kin to rev-vdW-DF2, so their agreement shows little. RPBE has no dispersion, so it binds large fragments too weakly, to the slab and to each other. A star marks what is adsorbed. Energies are electronic, with no zero-point energy unless they say so. PET-MAD ran with D3 dispersion. The slab is Ir120, with its lowest 60 atoms held, in a cell of 1.82 nm² by 30 Å, with a dipole correction. Its k-mesh is 2×2 shifted for structures and 2×2 shifted for energies, which are extrapolated from a Gaussian smearing of 0.2 eV. Each energy had a search for lower electronic states. rev-vdW-DF2's also tested for a magnet, and the other methods have spin only where it found one. In a bond or a structure the slab's atoms are marked (s) and the layer's (l), and z is from the slab's highest atom under the layer alone. Atoms count as bonded within 1.22 times the sum of their covalent radii plus 0.1 Å, and hollows of different stacking aren't told apart. Wavenumbers are with the slab held still, so by the reduced mass the stretch of a bond to one of its atoms is too low, by up to about half where that atom is much the lighter. The layer is held still too, so the stretch of a heavy atom's bond to one of its light atoms can be several times too low. The layer's copies are spectators, and whatever the equation names is added to them. Every structure has that same count, which stay whole on the slab but are arranged anew, and its energy is taken against the layer alone, as its own search arranged it, which needn't be the lowest way. What is added can squeeze the spectators into the rest of a small cell, which can cost more than on a wide face at this coverage. Only a metal atom that is added, bare or in a complex, may bond to spectators, and not if one of its ligands is their like. Any other bond to one counts as another species, and so as another step. Whether such a layer would form, or last at a process's temperature, isn't tested here. Each reactant and product is at its lowest found, in a cell of its own with the whole layer. But Ir(cod)(Cp)* was sought by landing the free molecule, so a lower form may lie behind a barrier. A path may pass through such a form, and the values still count from the given one.", "the_layer_alone_in_rev-vdW-DF2": {"copies_by_their_bonds": {"C to 1 Ir": 14}}, "search": "The learned potential PET-MAD began 32 scans, tried tops in 80 further arrangements of the spectators, and refined the lowest. DFT tried 2 of its lowest paths, and a lower one may exist. Moves between sites, of the spectators too, are taken to be faster than the step.", "known_errors": ["Against 15 barriers of small molecules on Ru, Rh, Ir and NiAl, derived from measurements (three are those of functionals that match molecular beams, one of them RPBE), the mean absolute error was 0.41 eV (46% of the mean size) in rev-vdW-DF2, 0.50 (55%) in r²SCAN+rVV10, 0.35 (39%) in optB88-vdW and 0.16 (18%) in RPBE. On average rev-vdW-DF2 put the 7 from the gas 0.56 eV (77%) too low, the 5 splittings on the surface 0.29 eV (31%) too low and the 3 recombinations 0.28 eV (22%) too high. In rev-vdW-DF2, 29 differences between them of over 0.2 eV (0.87 on average) were 58% off, and 86% had the right sign. So rev-vdW-DF2 missed our pass mark (0.2 eV and 25%, with differences under 50% off and 85% right in sign). RPBE met it. Trends between faces are barely tested. No measured case had a halogen, a precursor or a large ligand, or was on Mo or a silicide.", "In all 26 whole reactions that were checked against tabulated enthalpies (of metal halides, carbonyls and RuO₄), all four methods put the way from the gaseous precursor to the film too far uphill, by a mean 1.6 to 1.9 eV a molecule (47% to 57% of the mean size). Their spread doesn't show this error, and how it's shared among the steps is unknown.", "That check is of clean faces. Among spectators only two values were checked, water's binding among O on Ru and CO's barrier to burning among O on Rh (with 0.44 of a layer, against the measured 0.5), and the mean absolute error was 0.18 eV (20% of the mean size) in rev-vdW-DF2, 0.33 (37%) in r²SCAN+rVV10, 0.18 (21%) in optB88-vdW and 0.27 (30%) in RPBE. These are too few for a pass.", "A lower arrangement may exist. A fragment that is no step's reactant has seldom had such a start.", "Of 161 random states and tops on covered faces, a search twice as long from another seed found one lower by over 0.1 eV for 29 (18%), by 1.12 eV at most, and only a higher one for 25. It found one for 1 of the 2 that had none.", "In 14 random cases with no spin in the narrower cells, VASP's r²SCAN+rVV10 gave the saddles' heights over their two ends within 0.008 eV of this program's on average (1.0% of their mean size), and 0.04 eV at worst."], "outcome": "The top is a saddle that was converged on DFT's forces, with a negative curvature along its mode. DFT relaxations from its two sides gave the structures before and after it. Those could stop at 0.05 eV/Å, so either may be a shelf and no true minimum. It's the highest point of a path of several stages, not all of which DFT followed. The reactants are still whole on both sides of this saddle, so it only changes how they're bound. A further search went on from there towards the products, and its top lies 0.14 eV lower in rev-vdW-DF2, though that is no converged saddle.", "top_above_the_reactants_eV": {"covered": {"rev-vdW-DF2": 1.1, "r²SCAN+rVV10": 1.07, "optB88-vdW": 1.07, "RPBE": 1.08, "range": "0.03 eV, 3% of their mean size (0.03 eV without RPBE)"}, "clean": {"rev-vdW-DF2": 0.13, "r²SCAN+rVV10": 0.16, "optB88-vdW": 0.12, "RPBE": -0.13}}, "top_above_the_free_molecule_eV": {"covered": {"rev-vdW-DF2": -0.58, "r²SCAN+rVV10": -1.01, "optB88-vdW": -0.75, "RPBE": 1.81, "range": "2.82 eV, 272% of their mean size (0.43 eV without RPBE)", "signs": "differ, but only by RPBE's"}, "clean": {"rev-vdW-DF2": -4.11, "r²SCAN+rVV10": -4.78, "optB88-vdW": -3.93, "RPBE": -0.99}}, "rise_of_the_top_from_the_clean_face_eV": {"rev-vdW-DF2": 3.53, "r²SCAN+rVV10": 3.78, "optB88-vdW": 3.18, "RPBE": 2.8, "range": "0.98 eV, 29% of their mean size (0.60 eV without RPBE)", "signs": "agree"}, "rates": {"about": "By transition-state theory, at kT/h over the highest in free energy of the top and the two sides, with no tunnelling, diffusion or count of equivalent paths. Where two fragments meet, a constant is per site, and is to be multiplied by both coverages. The adsorbate's atoms vibrate harmonically on a rigid slab, with imaginary modes and those under 50 cm⁻¹ raised to that, which understates the entropy of what is loosely bound. They leave out the layer's own vibrations and the entropy of its arrangements. The products apart have no energy here, so no rise to them is counted.", "°C": [200, 300, 400], "forward": {"rev-vdW-DF2_zero_point_change_to_the_top_eV": -0.04, "rev-vdW-DF2_prefactor_over_the_top_at_300_°C_per_s": "3.0e+12", "log10_rate_constant_per_s": {"rev-vdW-DF2": [1.2, 3.1, 4.5], "r²SCAN+rVV10": [1.5, 3.4, 4.8], "optB88-vdW": [1.5, 3.4, 4.7], "RPBE": [1.3, 3.3, 4.7], "range": [0.3, 0.3, 0.3], "range_without_RPBE": [0.3, 0.3, 0.3]}}, "from_the_gas": {"about": "Of an ideal gas that is trapped at every collision, and then either leaves or takes this step, on 15 sites a nm². It assumes a free way to where the path begins, which may be a ready hole in the layer, so the real chance may be orders of magnitude lower.", "collisions_per_site_and_s_at_10_Pa": [4200.0, 3800.0, 3500.0], "log10_chance_per_collision_if_the_way_in_is_free": {"rev-vdW-DF2": [-0.3, -1.1, -1.7], "r²SCAN+rVV10": [0.0, 0.0, 0.0], "optB88-vdW": [0.0, -0.1, -0.6], "RPBE": [-25.6, -22.1, -19.6], "range": [25.6, 22.1, 19.6], "range_without_RPBE": [0.3, 1.1, 1.7]}}}, "in_rev-vdW-DF2": {"apart": {"Ir(cod)(Cp)*": "C to 1 Ir (×4)"}, "along_the_path": {"before": {"eV_against_the_top_on_the_structures_mesh": -1.04, "parting_Ir1–C22_Å": 2.37, "bonded": "C to 1 Ir (×4)"}, "top": {"eV_against_the_top_on_the_structures_mesh": 0.0, "parting_Ir1–C22_Å": 2.31, "bonded": "C to 1 Ir (×4)"}, "after": {"eV_against_the_top_on_the_structures_mesh": -0.29, "parting_Ir1–C22_Å": 2.49, "bonded": "C to 1 Ir (×4); Ir to a spectator's O"}}, "at_the_top": {"bonds_to_the_slab_Å": {"C22–Ir(s)": [2.18], "C24–Ir(s)": [2.21], "C28–Ir(s)": [2.23], "C30–Ir(s)": [2.17]}, "own_bonds_Å": {"Ir1–C2": 2.1, "Ir1–C4": 2.12, "C2–C4": 1.43, "C4–C6": 1.52, "C6–C9": 1.54, "Ir1–C12": 2.09, "C9–C12": 1.51, "Ir1–C14": 2.09, "C12–C14": 1.44, "C14–C16": 1.52, "C2–C19": 1.51, "C16–C19": 1.54, "Ir1–C22": 2.31, "C22–C24": 1.46, "C24–C26": 1.42, "C26–C28": 1.43, "Ir1–C30": 2.4, "C22–C30": 1.5, "C28–C30": 1.45}, "bader_charge_e": 0.56, "bader_charges_e": {"Ir1": 0.48, "C2": -0.07, "C4": -0.07, "C6": 0.05, "C9": 0.05, "C12": -0.06, "C14": -0.05, "C16": 0.05, "C19": 0.05, "C22": -0.23, "C24": -0.08, "C26": -0.01, "C28": -0.08, "C30": -0.17}, "work_function_eV": {"the_layer_alone": 6.36, "with_it": 4.8}, "wavenumbers_cm-1": "35i 29 32 48 62 72 148 166 171 175 188 234 241 255 323 332 377 398 414 484 487 513 529 554 568 665 673 681 703 736 754 776 782 792 807 819 823 853 867 890 915 938 961 964 975 991 996 1003 1041 1058 1062 1069 1070 1145 1153 1167 1198 1211 1213 1220 1252 1281 1285 1292 1315 1320 1348 1354 1355 1372 1403 1423 1431 1439 1444 1467 2805 2815 2919 2923 2960 2966 2975 2977 2995 3000 3009 3011 3020 3024 3127 3144 3168", "to_the_nearest_spectators_Å": ["H29–O(l) 2.43", "H25–C(l) 2.46", "H29–C(l) 2.49"], "structure_Å": "Ir1 0.00 0.00 4.00; C2 -0.35 1.41 5.52; H3 -0.38 2.41 5.06; C4 -1.51 0.59 5.37; H5 -2.33 0.99 4.76; C6 -1.91 -0.48 6.37; H7 -3.01 -0.51 6.45; H8 -1.53 -0.23 7.37; C9 -1.40 -1.86 5.91; H10 -1.28 -2.55 6.77; H11 -2.15 -2.33 5.25; C12 -0.12 -1.75 5.13; H13 0.08 -2.61 4.48; C14 1.04 -0.98 5.52; H15 2.00 -1.32 5.13; C16 1.12 -0.19 6.83; H17 2.15 -0.21 7.19; H18 0.51 -0.69 7.59; C19 0.67 1.27 6.63; H20 1.54 1.88 6.36; H21 0.27 1.69 7.57; C22 1.15 -0.41 2.04; H23 0.46 -1.23 2.35; C24 2.60 -0.54 1.90; H25 3.20 -1.40 2.17; C26 3.14 0.77 1.80; H27 4.21 0.98 1.73; C28 2.12 1.75 1.90; H29 2.31 2.77 2.22; C30 0.84 1.06 2.02; H31 -0.07 1.54 2.46; Ir(s) 1.58 -0.91 -0.03; Ir(s) 1.01 1.74 -0.03; O(l) 4.63 3.53 2.30; C(l) 2.02 -3.53 1.81; C(l) 0.32 4.21 1.81"}}, "notes": ["Ir(cod)(Cp)* is bound differently on the clean face (Ir to 5 Ir; C to 1 Ir (×5)), so the two faces' values are of unlike states.", "The clean face's top is no saddle.", "The two faces' tops are bound in unlike ways, so their difference includes a change of path.", "Where a top lies below the reactants or the products, the barrier is only the rise to the higher of those.", "In RPBE the reactant lies above the free molecule at this structure, so barriers and rates from that state mean little there."], "doubts": ["The barrier to getting through the layer from the gas has no estimate here, and may be what limits this step.", "Some of these results are doubtful; see the notes after them."], "notes_on_the_results": {"doubts": ["Ir(cod)(Cp)* on the clean face has a ring that lies on the slab, and holds its Ir by only one carbon, so it's well on the way to splitting."]}, "run_times": ["a search for a fragment's layers with the learned potential PET-MAD (196 atoms): 5,091 s on 16 vCPUs (AMD EPYC).", "anneals by molecular dynamics, and relaxations with a learned potential, and not DFT (148 atoms): 40 s on one shared H100.", "relaxations with a learned potential, and not DFT (148 atoms): 1 s on one shared H100.", "rev-vdW-DF2 relaxation of a slab in our DFT code, 4 runs (148 atoms): 504 to 1,521 s each on 16 vCPUs (AMD EPYC, Intel Xeon).", "rev-vdW-DF2 single point on a slab in our DFT code, with a search for lower electronic states, 4 runs (148 to 179 atoms): 193 to 797 s each on 16 vCPUs (AMD EPYC, Intel Xeon).", "a search for a fragment's poses with the learned potential PET-MAD (151 atoms): 768 s on 16 vCPUs (AMD EPYC).", "a search for a step's saddles with the learned potential PET-MAD, 3 runs (151 to 179 atoms): 4,531 to 7,702 s each on 16 vCPUs (AMD EPYC, Intel Xeon).", "a search for a fragment's poses among spectators with the learned potential PET-MAD (179 atoms): 955 s on 16 vCPUs (Intel Xeon).", "rev-vdW-DF2 search for a saddle and its ends in our DFT code, with the learned potential PET-MAD choosing the steps, 2 runs (179 atoms): 8,029 to 16,672 s each on 16 vCPUs (AMD EPYC, Intel Xeon).", "r²SCAN+rVV10 single point on a slab in our DFT code, with a search for lower electronic states, 2 runs (148 to 179 atoms): 479 to 937 s each on 16 vCPUs (Intel Xeon).", "optB88-vdW single point on a slab in our DFT code, with a search for lower electronic states, 2 runs (148 to 179 atoms): 252 to 264 s each on 16 vCPUs (Intel Xeon).", "RPBE single point on a slab in our DFT code, with a search for lower electronic states, 2 runs (148 to 179 atoms): 79 to 256 s each on 16 vCPUs (AMD EPYC, Intel Xeon).", "rev-vdW-DF2 force constants of an adsorbate by finite differences in our DFT code, 6 runs (179 atoms): 1,378 to 3,143 s each on 16 vCPUs (AMD EPYC, Intel Xeon)."]}